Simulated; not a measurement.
{"formula": "Ti5NbRu4", "space_group": "P4/mmm", "property": "optical response and colour of a metal", "method": {"name": "r²SCAN", "program": "dft", "known_error": "In our tests on 21 metals, its reflectance near 633 nm missed the measured one by 4 percentage points in the median, but by 19 to 28 in copper, TiN and AuAl₂, and in an earlier test by 38 in VN."}, "notes": ["The spectrum is that of independent particles, without local fields or spin–orbit coupling. The free electrons' damping isn't calculated, but taken as 0.1 eV. The transitions between bands are smeared by 0.1 eV, and their lifetimes, which would smooth peaks and dips, are left out.", "A reflectance is a flat surface's at normal incidence, and the colour is that of its mirror reflection in daylight. They and ε are means over polarisations. The film is free-standing and has that mean ε, and the sunlight is AM1.5G. The sphere is far smaller than the wavelength, and a value for a range is a mean over photon energy.", "The lowest plasmon is taken as the first energy at which ε₁ rises through zero with an ε₂ under 2, or under 5 if that zero is sharp. The strongest peak of energy loss can lie far higher. Over 8 eV ε₁ often grazes zero, so the plasmon can be many eV wide, and another zero could have counted. Its energy hasn't been tested against measurement."], "values": {"unscreened_plasma_energy_of_free_electrons_eV": 4.17, "least_unscreened_plasma_energy_over_polarisations_eV": 3.16, "polarisation_of_plasmon_and_onset": "across c", "lowest_plasmon_eV": 10.75, "interband_onset_eV": null, "reflectance_percent": {"450 nm": 59, "550 nm": 58, "633 nm": 58, "650 nm": 57}, "permittivity_at_633_nm": {"ε1": 17, "ε2": 35}, "interband_ε2": {"0.5 eV": 55, "0.75 eV": 39, "1 eV": 27, "1.25 eV": 26, "1.5 eV": 25, "2 eV": 36, "3 eV": 26, "5 eV": 13}, "colour_CIELAB": {"L*": 81, "a*": 0, "b*": 0, "C*": 0}, "sunlight_absorbed_by_an_opaque_piece_percent": 41, "daylight_through_a_10_nm_film_percent": 12, "width_of_hyperbolic_range_eV": 0.0, "absorption_of_a_small_sphere_in_water_um2_per_um3": {"400 to 700 nm": 7.7, "700 to 1350 nm": 3.9}, "mean_interband_ε2_from_800_to_2500_nm": 33}, "structure": {"cell": {"a": 3.07, "c": 15.937}, "sites": [["Ti", "1a", 0, 0, 0], ["Ti", "2g", 0, 0, 0.1925], ["Ti", "2g", 0, 0, 0.3839], ["Nb", "1d", 0.5, 0.5, 0.5], ["Ru", "2h", 0.5, 0.5, 0.0963], ["Ru", "2h", 0.5, 0.5, 0.2893]], "relaxed_in": "r²SCAN", "starting_structure": "a calculated one from the Alexandria database"}, "ground_state": {"method": "r²SCAN", "program": "dft", "energy_above_hull_meV_per_atom": 16, "magnetic_order": "none"}, "notes_on_the_results": {"notes": ["The free electrons' plasma energy is 4.17 eV (4.6 across c and 3.2 along c). The plasmon is given for light polarised across c, where the crystal conducts best. That polarisation's ε₁ first rises through zero at 0.98 eV, but with an ε₂ of 30 that is too damped to count as a plasmon. The lowest zero that is sharp, or has little loss, is the plasmon at 10.75 eV.", "Up to 8 eV, the mean ε₂ of the transitions between bands has a local peak of 36 at 2.1 eV. For light polarised across c, the ε₂ of the transitions between bands is already over 1 at 0.3 eV, the lowest energy that is looked at, so no onset is given. A clear window, in which it stays under 1 just above the plasmon, is looked for only where the plasmon lies under 5 eV.", "The absorption of a small sphere of it in water has no strong, clear peak between 0.5 and 5 eV, but rises to 34 μm² per μm³ by 5 eV. The sphere's plasmon needs ε₁ near −3.5 and a small ε₂.", "From 2.74 eV to 3.37 eV, ε₁ is negative for one polarisation and positive for another, and that is the widest of several such stretches. But to count as hyperbolic it has to be larger in size than ε₂ in both, and no such range is 0.05 eV wide. Within that stretch it comes nearest at 2.81 eV, where ε is 2.4 + 30i across c and −2.4 + 31i along c."]}, "run_times": {"this_property": ["r²SCAN single point with independent-particle optics (10 atoms, 392 k-points, 167 bands, k·p interpolation between the k-points): 2.2 min on 4 vCPUs (AMD EPYC)."]}}